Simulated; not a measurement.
{"formula": "ZnCoF5", "space_group": "C2/c", "property": "refractive index and optical absorption", "method": {"name": "r²SCAN+U by independent particles, moved to HSE06's gap, without excitons, local fields, phonons or spin–orbit coupling", "program": "dft", "known_error": "We have no test on magnets, and in our tests on 54 other crystals with direct gaps over 1.2 eV, it missed the refractive index measured below the gap by 3% on average."}, "notes": ["In a magnet one shift for all transitions is crude, and those within an ion's own shell, which colour many such crystals, are missing.", "The onsets share the error of HSE06's gap. In our tests on 44 magnetic insulators of 3d metals, HSE06 missed the measured gap, mostly an edge of absorption, by 0.7 eV on average, and was usually too wide.", "The remaining notes are on the crystal's structure and ground state.", "In our tests on five chlorides and bromides, the gap in r²SCAN with a U was up to 1.5 eV too narrow. We have tested no fluoride, whose gap may be several eV too narrow.", "r²SCAN+U can choose the wrong magnetic order, or give one to a crystal that really has none."], "values": {"refractive_index_at_long_wavelengths": 1.61, "electronic_permittivity": 2.58, "refractive_index_at_589_nm": 1.64, "refractive_index_at_589_nm_by_polarisation": {"along c": 1.55, "along b": 1.61, "perpendicular to the bc plane": 1.75}, "birefringence_at_long_wavelengths": 0.177, "birefringence_at_589_nm": 0.208, "abbe_number": 25, "onset_of_direct_absorption_at_1_per_μm_eV": 4.15, "onset_above_band_gap_eV": 0.25, "onset_of_direct_absorption_at_10_per_μm_eV": 4.82, "direct_absorption_at_589_nm_per_μm": 0, "efficiency_of_an_ideal_solar_cell_0.5_μm_thick_by_direct_absorption_percent": 0.0}, "structure": {"cell": {"a": 8.427, "b": 6.114, "c": 7.343, "beta": 116.22}, "sites": [["Zn", "4e", 0, 0.4689, 0.25], ["Co", "4a", 0, 0, 0], ["F", "4e", 0, 0.1224, 0.25], ["F", "8f", 0.0297, 0.3057, 0.9587], ["F", "8f", 0.2399, 0.0445, 0.6351]], "relaxed_in": "r²SCAN+U (U = 2.3 eV on Co)", "starting_structure": "a calculated one from the Materials Project"}, "ground_state": {"method": "r²SCAN+U", "program": "dft", "energy_above_hull_meV_per_atom": 33, "magnetic_order": "antiferromagnetic"}, "notes_on_the_results": {"notes": ["Every transition is moved up by 1.72 eV, which makes the least direct gap 3.91 eV, as in HSE06. That is also its band gap, to within 0.02 eV.", "The transition across r²SCAN+U's least direct gap is forbidden or nearly so: its Kane energy 2|p|²/m is under 0.01 eV. No transition at that point up to 3.0 eV higher has a mean Kane energy of 1 eV.", "Some polarisation reaches 1 per μm at 3.96 eV, and at 4.63 eV all of them do, a spread of 0.68 eV. The first polarisation lies nearly perpendicular to the bc plane and the last at 8° from c, 78° apart. In between, the strongest absorption falls back to 0.57 per μm, at 4.10 eV.", "Up to 11 eV, the mean ε₂, smoothed, has peaks of 3.4 at 5.5 eV and 1.2 at 10.0 eV."]}, "run_times": {"this_property": ["HSE06 single point with band energies (28 atoms, 24 k-points, bands at 7 k-points, spin-polarised): 89 s on 16 vCPUs (AMD EPYC).", "r²SCAN+U single point with independent-particle optics, 2 runs (28 atoms, 120 k-points, spin-polarised): 89 s (1 k-point for the optics, 59 empty bands) and 25 min (97 empty bands) on 16 vCPUs (AMD EPYC).", "Together these used 7.4 vCPU-hours."]}}